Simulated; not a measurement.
{"material": "amorphous SiO₂/largely crystalline HfO₂ with an oxide layer of Sc", "family": "dipole layers between amorphous silica and largely crystalline hafnia", "design": {"dopant": "Sc", "codopant": null, "share": 50}, "added_cations_1e14_per_cm2": {"Sc": 7.26}, "method": "Learned potentials made this structure. NEP89 quenched the two films, and PET-MAD relaxed them, and then, with every mass set to 25 u, melted the middle of the stack at 5000 K, held it at 3200 K for 4.5 ps, cooled it to 1400 K in 9 ps and then to 100 K, and relaxed it. r²SCAN at 500 eV (PAW, Γ point, dipole correction) then relaxed it for up to 12 steps, towards 0.12 eV/Å. Atoms tagged 0 stayed where the potentials put them, and those tagged 2 moved as one body. The undoped stacks' and crystalline oxides' values were calculated beforehand in the DFT code, with the same PAW files. A threshold shift is the vacuum step of a blank, which is the same stack with a layer of HfO₂, less this stack's.", "check_against_measurements": "This method missed its check: for six elements, differences between mean shifts were 0.32 V off, where 0.25 was allowed and predicting no change gives 0.44. That supports a large change's direction, and not its size. The other quantities are unchecked. Measured with Sc alone, in other stacks: −0.05 V for a whole film of its oxide, with fixed charge taken out (Adachi et al., ECS Transactions 11(4), 157, 2007).", "limits": "There is no silicon channel, gate metal or fixed charge, and the layer was put at the interface by hand. The potentials have no explicit long-range electrostatics. PET-MAD's energies favour large dipoles more than r²SCAN's do, so it probably exaggerates differences between layers. The slab's free faces can set its gap. The melt's height is fixed by an assumed volume for each oxide, which the added thickness mostly repeats.", "note": "This is one small glass. Its step scatters from glass to glass by 0.6 to 1.2 V, depending on the layer, so only the mean of many is a prediction. A state's shares are as the DFT code divides it among the atoms, and another division would give other shares.", "zero_of_the_shifts": "The blank only adds HfO₂ to HfO₂, which should shift nothing, yet its vacuum step lies 0.26 ± 0.05 V from that of the stack with no layer, for an unknown cause. So the zero of these shifts is unsure by about that much, and those from the blank were mostly more negative than the measured ones. This layer's mean shift is negative from the blank and positive from the stack with no layer, so the calculation doesn't show which way it moves a threshold.", "threshold_shift_of_all_cells_V": {"mean": -0.062, "standard_error": 0.065, "cells": 127, "mean_from_the_stack_with_no_layer": 0.209}, "r2SCAN": {"vacuum_step_hafnia_less_silica_eV": -1.284, "slab_gap_eV": 3.962, "highest_filled_state_shares": {"O": 0.95, "Si": 0.0, "Hf": 0.05, "Sc": 0.0}, "lowest_empty_state_shares": {"O": 0.39, "Si": 0.0, "Hf": 0.55, "Sc": 0.06}, "threshold_shift_V": -0.391, "largest_force_left_eV_per_angstrom": 0.234, "dopants": {"Sc": {"effective_coordination_number": 5.02, "oxygen_bond_angstrom": 2.08, "share_of_its_oxygens_on_Si": 0.38, "share_of_its_oxygens_on_Hf": 0.69}}, "Si_O_Si_bridges": 44, "oxygens_on_one_Si": 9, "O_O_bonds": 0}, "structure_from_the_learned_potentials": {"cell_angstrom": [10.5, 10.5, 29.0], "elements": "O O O Si O O O Si Si Si O O O O Si O O O O O O O O O O Si Si O O O Si Si O Si O O Si O O O Si Si Si O Si O O Si O O O O O O O O Si O Si O O Si Si O Si O Si Si O Si O O O Hf O O Hf O O Hf O O O Hf O O Hf Hf Hf O O Hf Hf O O O Hf Hf O O O O O O O Hf O Hf Hf Hf O O O O O O O Hf O O Hf O O Hf O Hf O O O Hf Hf O Hf O O O O O O O O Hf Hf O O O O Sc Sc Sc O Sc O Sc O Sc O O Sc O O O Sc O", "tags": "10011101101011011000001010011010111000100000101001110010001011000011011122122111111212222111221121222212211112121222111122112111111121211222212111111111111111111111", "positions_angstrom": [[1.794, 8.11, 15.025], [8.244, 7.063, 5.427], [1.873, 1.411, 7.246], [3.02, 4.049, 12.4], [10.276, 6.008, 12.153], [2.152, 6.122, 10.4], [1.326, 9.439, 7.515], [7.032, 6.742, 10.989], [9.687, 2.667, 9.828], [7.905, 9.722, 8.722], [4.154, 4.015, 13.544], [9.821, 8.393, 6.705], [6.047, 9.14, 12.636], [2.069, 2.78, 12.649], [4.308, 3.884, 6.635], [1.498, 0.215, 12.178], [5.826, 2.804, 10.469], [9.495, 9.501, 9.052], [7.973, 9.884, 5.512], [5.726, 4.216, 5.912], [7.394, 2.097, 5.779], [3.8, 10.243, 7.74], [10.364, 1.775, 13.65], [7.485, 3.846, 7.828], [7.421, 5.934, 9.631], [7.238, 3.66, 6.216], [0.405, 1.994, 6.995], [0.213, 2.234, 10.988], [7.466, 2.966, 12.718], [1.698, 5.361, 7.982], [4.858, 8.108, 12.306], [2.68, 9.256, 8.363], [3.607, 3.987, 10.871], [2.133, 9.392, 11.502], [8.244, 2.079, 10.184], [7.784, 0.582, 7.841], [1.443, 4.853, 6.451], [3.001, 4.612, 5.941], [2.176, 5.5, 12.733], [8.394, 4.509, 5.437], [8.338, 4.94, 8.686], [3.43, 1.327, 7.636], [1.965, 6.646, 8.921], [0.536, 7.417, 8.978], [7.226, 9.543, 11.608], [4.382, 4.26, 8.239], [9.442, 4.269, 9.678], [0.031, 8.687, 8.108], [7.431, 8.528, 7.684], [2.255, 9.619, 9.899], [3.624, 9.07, 11.989], [7.146, 5.776, 12.297], [0.649, 3.451, 6.359], [0.347, 5.81, 5.648], [6.939, 9.834, 9.997], [4.195, 2.248, 6.548], [9.213, 5.822, 5.963], [9.158, 5.789, 7.59], [7.119, 2.223, 11.331], [9.852, 1.128, 6.115], [3.115, 4.483, 17.918], [0.878, 1.715, 12.38], [8.248, 0.815, 6.288], [3.086, 7.684, 8.302], [8.273, 8.459, 6.268], [10.147, 2.132, 8.391], [1.229, 6.436, 11.679], [4.454, 3.283, 9.656], [3.798, 1.894, 9.108], [8.739, 8.684, 14.946], [1.292, 8.05, 11.929], [5.443, 7.219, 11.029], [9.501, 0.876, 21.297], [5.578, 9.713, 21.998], [0.033, 7.25, 17.627], [4.304, 2.57, 23.196], [5.777, 6.034, 21.685], [0.251, 4.048, 17.319], [6.694, 0.43, 17.853], [4.684, 4.238, 19.076], [9.868, 7.783, 20.804], [4.284, 9.354, 15.206], [9.552, 7.302, 14.561], [3.197, 7.596, 22.942], [10.439, 5.489, 19.543], [1.409, 4.246, 21.503], [5.671, 2.5, 21.655], [8.131, 0.834, 22.834], [0.74, 6.243, 21.485], [10.311, 4.66, 14.48], [3.341, 1.67, 18.466], [5.006, 0.573, 19.14], [2.957, 4.249, 22.805], [3.758, 9.551, 23.391], [9.246, 3.617, 20.981], [7.617, 6.715, 20.647], [0.339, 2.444, 21.762], [6.589, 5.969, 16.733], [6.376, 7.982, 22.487], [7.226, 5.821, 23.183], [4.163, 4.154, 21.16], [6.692, 4.219, 21.278], [8.651, 2.47, 15.564], [9.091, 9.355, 22.796], [1.503, 8.191, 22.033], [1.484, 5.824, 18.057], [10.352, 10.066, 19.195], [8.764, 10.415, 17.974], [9.651, 3.55, 18.962], [8.352, 7.455, 22.357], [5.976, 4.171, 17.452], [9.5, 2.503, 23.315], [6.852, 0.609, 15.33], [1.826, 2.579, 23.368], [1.928, 6.005, 23.246], [1.481, 0.588, 21.827], [5.286, 7.607, 17.116], [8.921, 7.003, 19.048], [0.63, 2.318, 19.625], [5.156, 6.12, 19.476], [0.088, 9.684, 21.234], [4.231, 7.624, 21.284], [2.604, 9.557, 19.638], [0.1, 3.05, 15.496], [6.515, 10.39, 23.573], [3.689, 7.407, 15.651], [5.413, 9.272, 19.902], [4.783, 2.248, 16.115], [8.039, 8.687, 18.479], [5.928, 9.553, 16.294], [1.722, 0.675, 18.943], [2.181, 5.646, 15.79], [8.263, 4.147, 22.681], [1.484, 0.178, 17.046], [6.794, 0.772, 21.269], [2.256, 6.578, 19.79], [2.088, 2.53, 15.638], [7.025, 2.586, 23.164], [9.656, 5.88, 22.693], [4.181, 0.774, 21.32], [4.382, 5.862, 23.204], [3.887, 7.932, 19.231], [3.056, 0.97, 22.966], [5.621, 2.473, 19.555], [4.56, 7.089, 13.534], [7.332, 8.165, 15.623], [7.968, 8.063, 11.331], [6.859, 2.246, 16.681], [0.961, 6.364, 14.43], [5.663, 5.323, 13.715], [8.142, 5.548, 17.966], [8.213, 1.236, 13.935], [7.308, 0.663, 12.013], [3.578, 3.928, 15.909], [8.634, 2.022, 18.158], [3.328, 0.914, 16.293], [4.807, 5.627, 15.578], [8.616, 9.695, 13.698], [0.968, 8.747, 16.706], [2.676, 7.61, 17.477], [9.496, 9.564, 16.207], [7.295, 5.339, 14.946], [8.779, 5.602, 13.535], [4.338, 10.055, 17.55]]}, "structure_after_r2SCAN": {"cell_angstrom": [10.5, 10.5, 29.0], "elements": "O O O Si O O O Si Si Si O O O O Si O O O O O O O O O O Si Si O O O Si Si O Si O O Si O O O Si Si Si O Si O O Si O O O O O O O O Si O Si O O Si Si O Si O Si Si O Si O O O Hf O O Hf O O Hf O O O Hf O O Hf Hf Hf O O Hf Hf O O O Hf Hf O O O O O O O Hf O Hf Hf Hf O O O O O O O Hf O O Hf O O Hf O Hf O O O Hf Hf O Hf O O O O O O O O Hf Hf O O O O Sc Sc Sc O Sc O Sc O Sc O O Sc O O O Sc O", "tags": "10011101101011011000001010011010111000100000101001110010001011000011011122122111111212222111221121222212211112121222111122112111111121211222212111111111111111111111", "positions_angstrom": [[2.055, 7.917, 14.891], [8.244, 7.063, 5.427], [1.873, 1.411, 7.246], [2.99, 4.085, 12.294], [10.296, 5.901, 11.868], [2.241, 6.191, 10.397], [1.326, 9.439, 7.515], [7.086, 6.723, 10.931], [9.652, 2.636, 9.812], [7.905, 9.722, 8.722], [4.159, 3.917, 13.371], [9.821, 8.393, 6.705], [6.142, 9.029, 12.67], [1.967, 2.866, 12.481], [4.308, 3.884, 6.635], [1.692, 0.212, 12.19], [5.791, 2.846, 10.422], [9.495, 9.501, 9.052], [7.973, 9.884, 5.512], [5.726, 4.216, 5.912], [7.394, 2.097, 5.779], [3.8, 10.243, 7.74], [10.336, 1.677, 13.421], [7.485, 3.846, 7.828], [7.419, 5.956, 9.547], [7.238, 3.66, 6.216], [0.405, 1.994, 6.995], [0.25, 2.063, 10.832], [7.256, 3.017, 12.723], [1.698, 5.361, 7.982], [4.98, 7.997, 12.266], [2.68, 9.256, 8.363], [3.552, 4.033, 10.772], [2.221, 9.335, 11.499], [8.227, 2.082, 10.274], [7.784, 0.582, 7.841], [1.443, 4.853, 6.451], [3.001, 4.612, 5.941], [2.187, 5.527, 12.702], [8.394, 4.509, 5.437], [8.338, 4.94, 8.686], [3.43, 1.327, 7.636], [1.965, 6.646, 8.921], [0.536, 7.417, 8.978], [7.453, 9.49, 11.802], [4.382, 4.26, 8.239], [9.417, 4.237, 9.679], [0.031, 8.687, 8.108], [7.431, 8.528, 7.684], [2.312, 9.62, 9.91], [3.679, 8.906, 12.005], [7.199, 5.649, 12.149], [0.649, 3.451, 6.359], [0.347, 5.81, 5.648], [7.15, 9.77, 10.128], [4.195, 2.248, 6.548], [9.213, 5.822, 5.963], [9.158, 5.789, 7.59], [7.006, 2.216, 11.321], [9.852, 1.128, 6.115], [3.383, 4.026, 17.567], [0.933, 1.66, 12.226], [8.248, 0.815, 6.288], [3.086, 7.684, 8.302], [8.273, 8.459, 6.268], [10.147, 2.132, 8.391], [1.243, 6.459, 11.629], [4.427, 3.3, 9.62], [3.798, 1.894, 9.108], [8.981, 8.712, 14.54], [1.269, 8.07, 11.902], [5.526, 7.23, 10.917], [10.138, 0.375, 20.93], [6.215, 9.211, 21.63], [0.405, 6.805, 17.129], [4.941, 2.069, 22.828], [6.414, 5.532, 21.318], [0.598, 3.722, 17.0], [7.152, -0.095, 17.524], [4.931, 3.508, 18.71], [10.47, 7.302, 20.441], [4.442, 9.117, 14.891], [9.791, 7.362, 14.158], [3.834, 7.094, 22.574], [10.929, 5.053, 19.205], [2.046, 3.745, 21.135], [6.308, 1.999, 21.288], [8.768, 0.332, 22.466], [1.377, 5.741, 21.118], [10.35, 4.601, 14.298], [3.833, 1.657, 18.786], [5.402, 0.112, 18.846], [3.594, 3.748, 22.437], [4.395, 9.049, 23.023], [9.882, 3.135, 20.658], [8.183, 6.207, 20.296], [0.976, 1.943, 21.395], [6.691, 5.559, 16.731], [7.014, 7.48, 22.119], [7.863, 5.319, 22.815], [4.801, 3.652, 20.792], [7.329, 3.717, 20.911], [8.774, 2.378, 15.413], [9.728, 8.853, 22.428], [2.14, 7.689, 21.665], [1.92, 5.436, 17.721], [11.046, 9.593, 18.757], [9.2, 10.029, 17.713], [10.166, 3.077, 18.66], [8.989, 6.953, 21.989], [6.291, 3.64, 17.16], [10.137, 2.002, 22.947], [6.959, 0.539, 15.045], [2.463, 2.078, 23.0], [2.565, 5.503, 22.879], [2.118, 0.086, 21.459], [5.57, 7.471, 16.831], [9.431, 6.542, 18.674], [1.123, 1.865, 19.238], [5.568, 5.581, 18.792], [0.726, 9.182, 20.866], [4.868, 7.122, 20.916], [3.361, 9.286, 19.151], [0.223, 2.91, 15.171], [7.152, 9.889, 23.205], [3.954, 7.122, 15.369], [5.95, 8.786, 19.476], [4.813, 2.027, 15.66], [8.634, 8.302, 18.318], [6.158, 9.391, 15.904], [2.358, 0.372, 18.506], [2.421, 5.406, 15.576], [8.9, 3.645, 22.313], [1.977, -0.031, 16.63], [7.432, 0.27, 20.901], [2.78, 6.123, 19.479], [2.156, 2.247, 15.142], [7.662, 2.084, 22.796], [10.293, 5.378, 22.325], [4.818, 0.272, 20.952], [5.019, 5.36, 22.837], [4.447, 7.412, 18.874], [3.694, 0.468, 22.598], [6.276, 1.942, 19.143], [4.772, 6.83, 13.393], [7.6, 8.214, 15.19], [8.071, 7.932, 11.411], [7.191, 1.894, 16.62], [1.044, 6.228, 14.48], [5.928, 4.954, 13.597], [8.442, 5.22, 17.645], [8.214, 1.335, 13.73], [7.114, 0.704, 12.025], [3.666, 3.605, 15.513], [9.061, 1.594, 17.916], [3.547, 0.566, 15.421], [5.003, 5.301, 15.467], [8.651, 9.687, 13.197], [1.379, 8.505, 16.63], [3.025, 7.302, 17.262], [9.797, 9.501, 15.801], [7.484, 5.3, 14.825], [8.886, 5.686, 13.329], [4.637, 10.308, 17.058]]}, "run_times": ["melt and quench of 2 cells with the learned potential PET-MAD, 64 runs (164 atoms): 3,988 to 5,623 s each on 4 vCPUs (AMD EPYC).", "r²SCAN relaxation, 127 runs (164 atoms): 100 to 1,087 s each on 16 vCPUs (AMD EPYC, Intel Xeon).", "HSE06 single point, 4 runs (164 atoms): 388 to 533 s each on 16 vCPUs (AMD EPYC)."]}